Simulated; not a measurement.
{"formula": "YScAsSe", "space_group": "R3m", "property": "orbital make-up of the electronic states", "method": {"name": "r²SCAN, with Löwdin's projections of the states", "program": "our DFT code", "known_error": "In our tests on 61 crystals, our DFT code and VASP agreed within 0.05 eV on a centre and 1 point on a share nine times in ten, but another choice of orbitals often changes a share by 10 to 60% of itself, and typically moves a centre by 0.1 eV, or by 0.3 for an early metal's d and 0.7 for a metal's p."}, "notes": ["Our DFT code projects the states on free atoms' orbitals, made orthogonal by Löwdin's method, and our own script averages over energy, so counts and shares are approximate.", "A shell's centre is the mean energy of the middle 80% of its filled states, over all its element's atoms, and its marks are the means around their 10% and 90% points. Its count includes its share of the bonds, so a formally empty shell has one too.", "Energies are from the Fermi level, and states are counted down to −17 eV. A shell may have gaps between its marks, so its centre is a mean and needn't be a level. Weight in a distant band can pull a mark far out, and the centre too.", "Densities of states are of both spins, and are converged to about 5%, except beside narrow peaks and in dips. Those at the Fermi level are averaged over about 0.1 eV, so beside a steep edge they take in its tail.", "The rest of the states lies in shells that aren't named, such as most elements' outer s, or in no orbital, as between the atoms. Most metals' empty p shells aren't projected on, so their neighbours' counts and shares take in part of that weight.", "The d shells of Y and Sc are wide enough to take in part of the neighbours' states, so their weight in the filled states and at the Fermi level can be too high.", "These states are calculated without spin–orbit coupling, which would split Se 4p."], "values": {"filled_shells": {"Y 4d": {"electrons_per_atom": 2.1, "centre_eV": null, "lower_mark_eV": null, "upper_mark_eV": -0.2}, "Sc 3d": {"electrons_per_atom": 1.8, "centre_eV": -2.97, "lower_mark_eV": null, "upper_mark_eV": -0.3}, "As 4s": {"electrons_per_atom": 1.5, "centre_eV": -11.33, "lower_mark_eV": -11.7, "upper_mark_eV": -10.6}, "As 4p": {"electrons_per_atom": 4.0, "centre_eV": -3.19, "lower_mark_eV": -4.9, "upper_mark_eV": -2.2}, "Se 4p": {"electrons_per_atom": 4.7, "centre_eV": -4.24, "lower_mark_eV": -5.5, "upper_mark_eV": -2.8}}, "states_at_the_fermi_level_per_eV_per_atom": 0.59, "mean_states_per_eV_per_atom_in_ranges_from_the_fermi_level": {"−1.5 to 0 eV": 0.17, "−0.3 to 0 eV": 0.51, "0 to 0.3 eV": 0.56, "0 to 1.5 eV": 0.62}, "shares_at_the_fermi_level_percent": {"Y 4d": 52, "Sc 3d": 35, "As 4p": 3, "Se 4p": 2, "the rest": 8}, "states_at_the_fermi_level_per_eV_per_atom_of_its_element": {"Y 4d": 1.23, "Sc 3d": 0.82, "As 4s": 0.004, "As 4p": 0.062, "Se 4p": 0.05}}, "structure": {"cell": {"a": 3.916, "c": 20.497}, "sites": [["Y", "3a", 0, 0, 0], ["Sc", "3a", 0, 0, 0.1803], ["As", "3a", 0, 0, 0.5826], ["Se", "3a", 0, 0, 0.7617]], "relaxed_in": "r²SCAN", "starting_structure": "a calculated one from the Alexandria database"}, "ground_state": {"method": "r²SCAN", "program": "our DFT code", "energy_above_hull_meV_per_atom": 84, "magnetic_order": "none"}, "notes_on_the_results": {"notes": ["Part of Y 4d lies far down, among the s bands, which pull its lower mark down to −9.6 eV, and can pull its centre too, which comes out at −3.23 eV, so neither is given as a value.", "Part of Sc 3d lies far down, among the s bands, which pull its lower mark down to −7.7 eV, so that isn't given as a value.", "Within 1.5 eV of the Fermi level the density of states, per eV and atom and averaged over about 0.1 eV, is highest (1.20) at +1.20 eV. Unaveraged, it is under 0.002, as in a gap or a very light band, from about −1.43 to −0.93 eV."]}, "run_times": {"this_property": ["Our DFT code, r²SCAN single point with density of states (4 atoms, 11×11×11 k-mesh, 20×20×20 k-mesh for the density of states): 55 s on 16 vCPUs (Intel Xeon)."]}}